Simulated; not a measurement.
{"formula": "NbSi2", "space_group": "P6_222", "property": "relaxed structure and ground state", "method": {"name": "PBEsol", "program": "VASP 6.6.1", "in_general": "The crystal is relaxed with density functional theory in VASP, a plane-wave PAW code, using PBEsol, a GGA functional, with spin. DFT starts from a learned potential's guess (PET-MAD or PET-OMat) where that lies near the starting structure, and from the starting structure too where the guess goes far. A few collinear magnetic orders are tried wherever a moment survives, and the relaxation keeps the starting symmetry unless such an order lowers it. All this is at 0 K, for perfectly ordered crystals, without zero-point energy, spin–orbit coupling, a Hubbard U or long-range dispersion forces. VASP gives the energies, forces and stresses, and our own optimiser moves the atoms and the cell, with the stress corrected for the finite cutoff."}, "structure": {"cell": {"a": 4.77, "c": 6.576}, "sites": [["Nb", "3c", 0.5, 0, 0], ["Si", "6i", 0.1595, 0.319, 0]], "relaxed_in": "PBEsol", "starting_structure": "a measured one from the Crystallography Open Database", "before_relaxation": {"space_group": "P6_222", "cell": {"a": 4.797, "c": 6.592}, "sites": [["Nb", "3c", 0.5, 0, 0], ["Si", "6i", 0.1593, 0.3186, 0]]}}, "values": {"volume_Å3_per_atom": 14.4, "density_g_per_cm3": 5.73, "formation_energy_eV_per_atom": -0.66, "band_gap_eV": 0.0, "magnetic_order": "none"}, "measured": ["Measured at an unlisted temperature: a = 4.797 Å and c = 6.592 Å (Materials Research Society Symposia Proceedings 646 N4.3.1, 2001; COD 1532204). The relaxed volume is 1.4% smaller. In the measured cell, the relaxed fractional coordinates put every atom within 0.01 Å of its measured place."], "notes_on_the_results": {"notes": ["Relaxed NbSi₂: space group P6_222, 9 atoms in the primitive cell, 14.40 Å³ per atom, 5.73 g/cm³", "Neighbours: Nb has 10 Si (4 at 2.60, 4 at 2.72 and 2 at 2.81 Å) and 4 Nb at 3.24 Å. Si has 5 Si (2 at 2.56, 1 at 2.64 and 2 at 2.81 Å) and 5 Nb (2 at 2.60, 2 at 2.72 and 1 at 2.81 Å).", "Formation energy: −0.660 eV per atom, from bcc Nb (space group Im-3m) and Si (space group Fd-3m).", "Magnetism: no moments. No lower state came from starting with parallel spins.", "Band gap (PBEsol): none, so it is a metal. The density of states at the Fermi level, averaged over about 0.1 eV, is 0.39 per eV per atom."]}, "run_times": {"this_calculation": ["VASP, PBEsol single point, 4 runs (9 atoms): from 19 s (245 k-points, light settings) to 45 s (245 k-points, spin-polarised, light settings) on 16 vCPUs, summing to 1.9 min.", "The learned potential PET-OMat, finite-difference Hessian to precondition DFT's relaxation, 2 runs (9 atoms): 9 s each on 4 vCPUs (AMD EPYC).", "VASP, PBEsol relaxation, 2 runs (9 atoms, 3 steps): 59 s (245 k-points) and 80 s (486 k-points) on 16 vCPUs (AMD EPYC).", "VASP, PBEsol single point with band energies (9 atoms, 384 k-points, bands at 100 k-points): 44 s on 16 vCPUs (AMD EPYC).", "Together these used 81 vCPU-minutes."]}}